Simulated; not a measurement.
{"formula": "Bi2O3", "space_group": "P2_1/c", "property": "point defect", "of": {"defect": "C on O's site", "site": ["O", "4e", 0.2217, 0.0466, 0.3434]}, "method": {"name": "HSE06 supercell at one k-point, with the atoms held where r²SCAN left them after a search in PBEsol, and corrected for its size", "program": "VASP 6.6.1, with our DFT code for the band gap and the permittivities, and pydefect 0.10.1 for the correction"}, "notes": ["In such a compound of Bi, HSE06's gap may be too wide as well as too narrow, and the levels' depths err with it.", "The remaining notes are on the crystal's structure and ground state.", "With spin–orbit coupling a gap in r²SCAN is usually too narrow, so it needn't be nearer the real one than the gap without."], "caution": "Some of these results are doubtful; see the notes after them.", "structure": {"cell": {"a": 9.309, "b": 7.342, "c": 10.114, "beta": 102.54}, "sites": [["Bi", "4e", 0.073, 0.1275, 0.1643], ["Bi", "4e", 0.2103, 0.5943, 0.0732], ["Bi", "4e", 0.2909, 0.1152, 0.9335], ["Bi", "4e", 0.4149, 0.5958, 0.8189], ["O", "4e", 0.0712, 0.1324, 0.825], ["O", "4e", 0.2163, 0.5614, 0.5748], ["O", "4e", 0.2217, 0.0466, 0.3434], ["O", "4e", 0.2683, 0.1966, 0.6136], ["O", "4e", 0.3068, 0.6419, 0.2838], ["O", "4e", 0.4187, 0.6481, 0.0304]], "relaxed_in": "r²SCAN", "starting_structure": "a calculated one from the Materials Project"}, "values": {"host_band_gap_eV": 3.34, "stable_charges": [4, -2], "further_charges_may_be_stable": true, "transition_levels": [{"charges": "+4/-2", "above_valence_band_eV": 2.23, "below_conduction_band_eV": 1.11}]}, "ground_state": {"method": "r²SCAN", "program": "our DFT code", "energy_above_hull_meV_per_atom": 10, "magnetic_order": "none"}, "notes_on_the_results": {"notes": ["Charges from +4 to −2 were calculated, in a supercell of 80 atoms whose images lie 11.9 Å apart. There, at one mean-value k-point, away from Γ, VASP relaxed 25 defect structures with PBEsol, and then, with r²SCAN, the best at each charge that the defect held. A relaxation stops, often at its first step in the second functional, once it is predicted to gain under 4 meV more in the first or 8 meV in the second, and that gain is counted. One that runs out of steps may have up to 50 meV left. The size correction (after Kumagai and Oba) uses a static permittivity of 22 to 86 by axis. Of three sites it is on the one that is lowest at a charge of −2, by 0.26 and 0.30 eV in PBEsol. Its other charges were started only there, and on another site its levels may differ. Of the six sites that O has, only three were calculated.", "VASP then ran HSE06 on eight of the defect's structures and on the perfect cell, with the atoms held. Those are the states that were stable in r²SCAN or might become so, and the hybrid hasn't tested any other charge. The valence-band top is the perfect cell's highest level, moved by r²SCAN's step from its k-point to the true top, and the gap of 3.3 eV is HSE06's by our DFT code. These values leave out spin–orbit coupling, which narrows the ground state's gap by 0.24 eV.", "As the Fermi level rises through the gap, the defect's charge goes from +4 to −2. (+4/−2) lies 2.23 eV above the valence-band top and 1.11 eV below the conduction-band bottom. It takes more than one electron at once (negative U), and there the charge +3 lies 0.43 eV higher, +2 lies 0.98 eV higher, +1 lies 0.36 eV higher, 0 lies 0.37 eV higher and −1 lies 0.80 eV higher.", "Counting from the valence-band top, the study from r²SCAN's energies, in the same gap, has (+4/−2) at 2.11 eV.", "At a charge of −2, it has 4 Bi at 2.19 to 2.38 Å, where O had 3 Bi at 2.11 to 2.57 Å, and lies 0.3 Å off the site, and one O atom has moved 0.9 Å off its site. At a charge of +4, it has 2 O at 1.25 to 1.30 Å, where O had 3 Bi at 2.11 to 2.57 Å (of which 3 Bi are now 2.45 to 3.33 Å away), and lies 1.0 Å off the site, and one O atom has moved 1.3 Å towards the defect's site.", "At a charge of +3, HSE06 leaves a force of 1.0 eV/Å, net of any in the perfect cell, on an atom of a localised state that misses being stable by 0.43 eV, so that state might gain up to some tenths of an eV by relaxing.", "No charge more positive than +4 was calculated, though it may reach one, so a level may be missing. Only the nearest neighbours are listed, so longer bonds may be left out.", "The remaining notes are on the crystal's structure and ground state.", "The crystal lies 10 meV per atom above another structure of this formula, a measured one (COD 1526458) in space group P2_1/c too but with its atoms arranged differently.", "The ground state's band edges weren't searched for again with spin–orbit coupling, so its gap with that may be too wide.", "Without spin–orbit coupling, a wide gap in r²SCAN of an oxide of Bi is typically within about 10% of the measured edge of absorption."], "on_the_method": {"known_error": "Only two deep acceptors' levels were checked, which were 0.06 and 0.13 eV deeper than measured."}}, "run_times": {"this_property": ["Our DFT code, r²SCAN single point, 2 runs (40 atoms): 8 s (18 k-points) and 15 s (60 k-points) on 16 vCPUs (AMD EPYC).", "Our DFT code, HSE06 single point with band energies (40 atoms, 18 k-points, bands at 3 k-points): 5.5 min on 32 vCPUs (AMD EPYC).", "Our DFT code, r²SCAN single point with band energies (40 atoms, 36 k-points, bands at 4 k-points): 13 s on 16 vCPUs (AMD EPYC).", "Our DFT code, r²SCAN DFPT Γ-point phonons, permittivity and Born charges with their ground state (40 atoms, 24 k-points, further k-points of its own for the field's response): 4.1 min on 16 vCPUs (AMD EPYC).", "Our DFT code, r²SCAN DFPT Γ-point phonons with their ground state (40 atoms, 90 k-points): 15 min on 16 vCPUs (AMD EPYC).", "pydefect, finite-size charge corrections, 37 runs: 2 to 4 s each on 4 vCPUs (AMD EPYC), summing to 93 s.", "Its runs, timed or not, include those on the perfect crystal, and the semilocal search for the defect's structures."]}}